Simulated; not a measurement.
{"formula": "C12H10ClIN2", "space_group": "P-1", "property": "Bader charges", "method": {"name": "r²SCAN+rVV10, with Bader's analysis of the density", "program": "our DFT code", "known_error": "In our tests on over 100 crystals, our DFT code's and VASP's mean charges of an element differed by 0.01 e in the median, and by about 0.3 e at most, in perchlorates, where our DFT code's match a calculation with all the electrons."}, "notes": ["Sites are numbered by element in the order of the structure's list, and are given only where an element's atoms differ by 0.05 e or more.", "A Bader charge is not an oxidation state: in a salt it's usually smaller, and in an alloy it also counts how the atoms share the space.", "Our own script averages the atoms' charges, and gives any maximum of the density on a bond between two like atoms of a non-metal or metalloid to those atoms.", "The values leave out spin–orbit coupling.", "The remaining notes are on the crystal's structure and ground state.", "With spin–orbit coupling a gap in r²SCAN+rVV10 is usually too narrow, so it needn't be nearer the real one than the gap without."], "caution": "The crystal's structure or ground state is in some doubt; see the notes after the results.", "structure": {"cell": {"a": 6.307, "b": 7.085, "c": 14.034, "alpha": 76.34, "beta": 80.08, "gamma": 80.05}, "sites": [["C", "2i", 0.0155, 0.2227, 0.028], ["C", "2i", 0.105, 0.3596, 0.1536], ["C", "2i", 0.1303, 0.4437, 0.7016], ["C", "2i", 0.1475, 0.1666, 0.6261], ["C", "2i", 0.162, 0.3046, 0.0638], ["C", "2i", 0.1792, 0.3618, 0.6141], ["C", "2i", 0.1852, 0.806, 0.916], ["C", "2i", 0.1917, 0.0757, 0.5466], ["C", "2i", 0.2354, 0.7523, 0.8257], ["C", "2i", 0.2533, 0.467, 0.52], ["C", "2i", 0.2666, 0.1826, 0.4541], ["C", "2i", 0.298, 0.3779, 0.4396], ["H", "2i", 0.0583, 0.1816, 0.9568], ["H", "2i", 0.0703, 0.3461, 0.7699], ["H", "2i", 0.0847, 0.0876, 0.6987], ["H", "2i", 0.1694, 0.9239, 0.5566], ["H", "2i", 0.2089, 0.428, 0.1853], ["H", "2i", 0.2747, 0.6193, 0.5094], ["H", "2i", 0.32, 0.3263, 0.0215], ["H", "2i", 0.3036, 0.87, 0.9414], ["H", "2i", 0.3546, 0.4596, 0.3665], ["H", "2i", 0.3851, 0.7716, 0.7761], ["N", "2i", 0.0914, 0.6695, 0.7937], ["N", "2i", 0.1524, 0.6217, 0.7004], ["I", "2i", 0.4208, 0.7691, 0.1669], ["Cl", "2i", 0.3181, 0.0667, 0.3549]], "relaxed_in": "r²SCAN+rVV10", "starting_structure": "a measured one from the Crystallography Open Database"}, "values": {"mean_charges_e": {"C": 0.14, "H": 0.11, "N": -0.9, "I": -0.72, "Cl": -0.24}, "charges_of_unlike_sites_e": {"C1": -0.01, "C2": 0.42, "C3": 0.67, "C4": -0.02, "C5": 0.04, "C6": 0.02, "C7": 0.02, "C8": 0.02, "C9": 0.43, "C10": -0.01, "C11": 0.02, "C12": 0.01, "H1": 0.1, "H2": 0.1, "H3": 0.07, "H4": 0.1, "H5": 0.16, "H6": 0.08, "H7": 0.12, "H8": 0.13, "H9": 0.1, "H10": 0.16, "N1": -1.0, "N2": -0.8}, "mean_basin_volumes_Å3": {"C": 10.5, "H": 6.1, "N": 12.4, "I": 56.8, "Cl": 28.3}}, "ground_state": {"method": "r²SCAN+rVV10", "program": "our DFT code", "energy_above_hull_meV_per_atom": 322, "magnetic_order": "none"}, "notes_on_the_results": {"notes": ["The remaining notes are on the crystal's structure and ground state.", "Its volume ends 6% smaller than in the measured structure from which it began. The calculation leaves out thermal and zero-point expansion.", "In our tests on crystals of molecules, so narrow a gap in r²SCAN+rVV10 was typically 25 to 40% narrower than HSE06's, which may itself be too narrow."]}, "run_times": {"this_property": ["Our DFT code, r²SCAN+rVV10 single point with Bader charges (52 atoms, 80 k-points): 33 s on 16 vCPUs (AMD EPYC)."]}}